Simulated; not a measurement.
{"formula": "Ac3Ga5SnO14", "space_group": "P321", "property": "spin–orbit splittings at the band edges", "method": {"name": "r²SCAN with spin–orbit coupling", "program": "dft", "known_error": "In our tests on 11 semiconductors with no atom heavier than tellurium, r²SCAN's split-off energies were typically 5% under the measured ones (in Carrier and Wei, arXiv:cond-mat/0403409), while its gaps are usually too narrow, and its spin splittings have had only one test against measurement (Sakano et al., arXiv:1205.3005)."}, "notes": ["The bands, and so the gap, were made self-consistent with spin–orbit coupling, with no atom moved.", "Coordinates of k are in the reciprocal axes of the conventional cell.", "The remaining notes are on the crystal's structure and ground state.", "The gap in r²SCAN is typically 20 to 30% too narrow, by our tests."], "structure": {"cell": {"a": 8.441, "c": 5.209}, "sites": [["Ga", "2d", "1/3", "2/3", 0.0259], ["Ga", "3e", 0.244, 0, 0], ["Ac", "3f", 0.5716, 0, 0.5], ["Sn", "1b", 0, 0, 0.5], ["O", "2d", "1/3", "2/3", 0.6791], ["O", "6g", 0.0892, 0.8646, 0.7381], ["O", "6g", 0.1542, 0.4571, 0.1842]], "relaxed_in": "r²SCAN", "starting_structure": "a guess, made by putting other elements into another crystal's structure, and relaxing or resizing it with learned potentials"}, "values": {"r²SCAN_gap_without_the_coupling_eV": 3.82, "r²SCAN_gap_with_the_coupling_eV": 3.78, "valence_top_at": "near k = (0, 0, 0.42)", "conduction_bottom_at": "Γ", "valence_spin_splitting_meV": 19, "valence_spin_splitting_coefficient_α_eV_Å": 0.09, "conduction_spin_splitting_meV": 0, "conduction_spin_splitting_coefficient_α_eV_Å": "under 0.05"}, "ground_state": {"method": "r²SCAN", "program": "dft", "energy_above_hull_meV_per_atom": 0, "magnetic_order": "none"}, "notes_on_the_results": {"notes": ["Without the coupling, neither edge is a threefold level that lies clear of the other bands, so no split-off energy is given.", "Spins at the valence edge: the band's two branches lie 19 meV apart. The edge lies 0.100 Å⁻¹ from A, where time reversal makes them meet, and 4.5 meV higher than the band there. Near A they part by 2αk, with a linear coefficient α of 0.09 eV Å along [0 0 1] and next to nothing across it. The spins keep mostly to one axis, along [0 0 1]. Their component along it makes up 100% of their squared length, with each direction of k weighted by its splitting squared. Rashba's pattern makes up 0% of the spins' squared length, with the same weights.", "Spins at the conduction edge: the band's two branches lie within 1 meV of each other. Near Γ they have no splitting that is linear in k, or one with a coefficient under 0.05 eV Å."]}, "run_times": {"this_property": ["r²SCAN+SOC single point with band energies (23 atoms, 36 k-points, with a search for the band edges over many further k-points): 16 min on 16 vCPUs (Intel Xeon)."]}}